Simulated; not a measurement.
{"formula": "Sr2Ir3O8", "space_group": "C2/m", "property": "magnetic ordering temperature, exchange couplings and magnons", "method": {"name": "r²SCAN linear response, with a classical Monte Carlo", "program": "The DFT code and UppASD 6.0.2"}, "notes": ["These values belong to the calculated collinear order, which may well not be the real one, and another order would have others.", "The spins are turned slightly, with all the electrons free to relax, and the energy is mapped on E = −Σ J e·e over pairs of unit vectors, so a positive J favours parallel spins.", "The model leaves out anisotropy, which can hold a collinear order against a small gain.", "The Curie–Weiss temperature is much rougher than an ordering temperature, and can have the wrong sign where couplings compete.", "A coupling's neighbours are the number of such pairs that an atom of its first site has, on average.", "An element's sites are numbered as they come in the structure.", "The values leave out spin–orbit coupling.", "The remaining notes are on the crystal's structure and ground state.", "The magnetic orders were compared without spin–orbit coupling, which is strong on Ir, and can change which is lowest.", "r²SCAN can choose the wrong magnetic order, or give one to a crystal that really has none."], "caution": "Some of these results are doubtful; see the notes after them.", "structure": {"cell": {"a": 11.358, "b": 6.361, "c": 5.391, "beta": 110.76}, "sites": [["Sr", "4i", 0.2801, 0, 0.8325], ["Ir", "2a", 0, 0, 0], ["Ir", "4h", 0, 0.2546, 0.5], ["O", "4i", 0.0918, 0, 0.4088], ["O", "4i", 0.4013, 0, 0.5409], ["O", "8j", 0.097, 0.2189, 0.8868]], "relaxed_in": "r²SCAN", "starting_structure": "a calculated one from the Alexandria database"}, "values": {"neel_temperature_K": null, "mean_field_temperature_K": null, "curie_weiss_temperature_K": -15, "model_keeps_the_order": false, "magnon_bandwidth_meV": null, "mean_spins_with_what_they_induce_μB": {"Ir1": 0.53, "Ir2": 0.87}, "chief_couplings": [{"pair": "Ir2–Ir2", "distance_Å": 3.12, "neighbours": 1, "spins": "parallel", "J_meV": 29.7}, {"pair": "Ir2–Ir2", "distance_Å": 3.24, "neighbours": 1, "spins": "opposed", "J_meV": -4.2}, {"pair": "Ir2–Ir2", "distance_Å": 5.39, "neighbours": 2, "spins": "opposed", "J_meV": 2.3}, {"pair": "Ir2–Ir2", "distance_Å": 6.23, "neighbours": 1, "spins": "opposed", "J_meV": -10.0}, {"pair": "Ir2–Ir2", "distance_Å": 6.23, "neighbours": 1, "spins": "opposed", "J_meV": -0.1}, {"pair": "Ir2–Ir2", "distance_Å": 6.29, "neighbours": 1, "spins": "parallel", "J_meV": -0.47}, {"pair": "Ir2–Ir2", "distance_Å": 6.29, "neighbours": 2, "spins": "half opposed", "J_meV": -0.2}, {"pair": "Ir2–Ir2", "distance_Å": 6.29, "neighbours": 1, "spins": "parallel", "J_meV": 0.2}, {"pair": "Ir1–Ir2", "distance_Å": 3.14, "neighbours": 2, "spins": "opposed", "J_meV": -17.4}, {"pair": "Ir1–Ir2", "distance_Å": 3.14, "neighbours": 2, "spins": "parallel", "J_meV": 6.6}, {"pair": "Ir1–Ir2", "distance_Å": 5.45, "neighbours": 2, "spins": "parallel", "J_meV": -9.2}, {"pair": "Ir1–Ir2", "distance_Å": 5.45, "neighbours": 2, "spins": "opposed", "J_meV": 2.5}, {"pair": "Ir1–Ir1", "distance_Å": 6.36, "neighbours": 2, "spins": "opposed", "J_meV": -4.6}]}, "ground_state": {"method": "r²SCAN", "program": "dft", "energy_above_hull_meV_per_atom": 27, "magnetic_order": "antiferromagnetic"}, "notes_on_the_results": {"notes": ["In this calculation it is an insulator, with a gap of 0.30 eV. That is judged on a k-mesh, between whose points so narrow a gap may close. The moments on O2 (0.19 μB) and O3 (0.13 μB) count as induced, and not as spins. Induced moments are by Hirshfeld's partitioning.", "All of one atom's couplings add up to: Ir1 +33.9, Ir2 +49.9 meV. In such a sum each counts as positive where it favours this order. The model fades them out between 7 and 14 Å, and each sum is of the faded ones, though the chief couplings are given whole. Pairs that the crystal's symmetry relates have different couplings in this order, which no Heisenberg model on a rigid lattice would give. One cause may be that the order strains the cell, so that the pairs' lengths differ from those listed by up to 0.05 Å. The couplings are therefore averaged for all but the magnons, and then add up to: Ir1 +7.56, Ir2 +36.6 meV. In the model, parallel spins lie 21 meV per spin above this order, with the structure held.", "Cooled in UppASD, the model ends in a spiral or canted state, 3.7 meV per spin below this order. That gain is 21.6% of the cooled state's energy. In that state the Ir1–Ir2 pairs at 3.14 Å that are parallel in this order have a mean cosine of −0.85, and the Ir2–Ir2 pairs at 6.23 Å that are opposed in this order have a mean cosine of +1.00.", "In a classical Monte Carlo (UppASD) the cooled state orders at 29 K, against 142 K in mean field. Since that state isn't the collinear order that was calculated, neither of its temperatures is given as a value. Couplings from small turns may not hold so far from the calculated order, so they suggest only that turning some spins would lower it.", "The response is on a k-mesh of 75 points, with a smearing of 0.05 eV.", "With the same couplings, quantum spins that all had one S would have mean-field and Curie–Weiss temperatures (S + 1)/S times as large as these classical ones. But the model's moments differ in size, and if the real spins do too, no such factor holds.", "The remaining notes are on the crystal's structure and ground state.", "The gap with spin–orbit coupling isn't given, since it didn't pass our checks.", "In its magnetic order, a distortion strains the crystal by up to 0.9% and shifts atoms by up to 0.04 Å, which is averaged out in the structure that is given.", "Without a U, the gap in r²SCAN of a compound with moments on an open d shell can be several times too narrow."]}, "run_times": {"this_property": ["r²SCAN single point (26 atoms, 48 k-points, spin-polarised, light settings): 9 s on 16 vCPUs (AMD EPYC).", "r²SCAN single point with exchange couplings (26 atoms, 75 k-points, spin-polarised): 10 min on 16 vCPUs (Intel Xeon).", "UppASD, classical Heisenberg Monte Carlo temperature scan with the model's ground state and spin waves (6 spins and 578 couplings per cell, supercells of some thousands of spins): 4.1 min on 2 vCPUs (AMD EPYC).", "Together these used 2.9 vCPU-hours."]}}